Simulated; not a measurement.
{"material": "amorphous Sn₁₅Ge₁₄Te₇₁", "nominal_atomic_percent": {"Ge": 14.0, "Sn": 15.0, "Te": 71.0}, "how_its_cells_were_made": "A learned potential (a NEP) cooled 6 melts of about 100 atoms (starting temperature 1200 K) at 0.7 K/ps, under 0.3 GPa, and another, PET-MAD, annealed them. VASP, in r²SCAN+rVV10 without spin, then relaxed each glass's atoms and volume at 0 K. The melts were cooled under a load, which was chosen to bring six trial glasses near their measured densities. So fast a quench leaves more disorder than a real glass has, and the composition may really crystallise or unmix.", "cell": "Number 6 of 6. One cell's values scatter about the glass's.", "atoms_in_the_cell": {"Ge": 14, "Sn": 15, "Te": 71}, "structure": {"method": "A learned potential's quench, last relaxed in r²SCAN+rVV10 by our DFT code.", "cubic_cell_side_angstrom": 15.138, "positions_angstrom": {"Ge": [[8.5, 9.68, 6.14], [9.0, 12.67, 3.01], [3.53, 13.06, 2.64], [2.22, 12.4, 6.09], [3.07, 1.22, 10.0], [8.42, 5.73, 12.25], [2.58, 1.54, 13.31], [0.16, 0.02, 4.12], [8.99, 2.75, 15.11], [8.88, 2.14, 7.18], [2.59, 8.02, 11.39], [14.82, 6.94, 2.35], [8.75, 12.39, 11.11], [14.84, 3.76, 14.94]], "Sn": [[2.15, 9.62, 15.09], [6.25, 11.89, 14.53], [10.56, 6.27, 7.11], [0.51, 6.43, 6.31], [10.94, 8.41, 3.65], [5.18, 13.61, 11.75], [6.14, 12.41, 5.2], [9.43, 9.26, 13.16], [10.75, 13.1, 14.15], [5.46, 3.62, 12.02], [11.85, 1.05, 3.5], [14.69, 11.81, 2.4], [11.02, 3.71, 10.37], [7.72, 1.13, 3.62], [0.19, 11.53, 11.71]], "Te": [[3.61, 10.98, 4.3], [13.93, 14.76, 1.94], [1.99, 12.56, 0.57], [8.6, 3.09, 12.36], [4.67, 3.89, 7.64], [5.01, 9.45, 0.55], [3.98, 8.04, 9.08], [3.1, 7.28, 5.07], [11.52, 8.6, 0.67], [8.76, 4.39, 8.56], [13.24, 11.11, 15.03], [13.11, 6.38, 4.24], [6.47, 6.45, 10.63], [13.36, 2.78, 12.59], [13.26, 4.89, 8.51], [11.04, 9.78, 6.75], [10.4, 0.55, 8.64], [11.57, 11.93, 3.69], [9.9, 2.86, 4.82], [6.01, 13.79, 2.19], [9.0, 11.09, 0.35], [10.64, 8.27, 9.17], [1.5, 10.46, 7.81], [1.33, 4.85, 2.11], [14.78, 13.19, 5.73], [4.37, 5.56, 14.44], [10.87, 6.41, 11.72], [9.82, 0.06, 1.67], [1.6, 5.81, 14.01], [13.07, 14.52, 10.49], [6.84, 3.53, 2.05], [7.8, 6.57, 14.69], [14.58, 12.47, 9.19], [2.37, 3.38, 11.41], [6.83, 10.86, 7.77], [8.36, 14.39, 12.7], [1.11, 9.08, 2.73], [1.41, 0.87, 7.97], [4.37, 4.91, 4.98], [5.13, 1.25, 14.1], [2.9, 10.71, 12.02], [4.13, 13.92, 7.19], [11.71, 1.74, 14.61], [11.81, 13.96, 5.56], [6.36, 1.73, 6.38], [7.68, 10.28, 3.73], [14.1, 9.19, 12.6], [8.55, 13.13, 8.54], [3.89, 12.16, 9.46], [2.24, 14.57, 11.79], [1.56, 3.56, 4.62], [15.11, 8.21, 10.1], [12.6, 3.29, 1.66], [14.69, 9.22, 6.23], [2.75, 0.14, 3.85], [10.03, 5.18, 0.58], [1.11, 1.48, 0.26], [14.46, 13.34, 13.63], [14.31, 5.65, 10.95], [11.09, 11.35, 11.69], [2.56, 5.72, 8.63], [14.19, 2.14, 5.2], [4.36, 2.6, 1.31], [5.33, 7.86, 12.99], [5.69, 0.97, 10.19], [7.8, 7.14, 6.08], [14.31, 1.64, 9.32], [8.74, 6.45, 3.48], [8.66, 14.0, 5.44], [7.0, 10.48, 11.79], [13.55, 6.77, 0.07]]}}, "density": {"method": "The volume that VASP's r²SCAN+rVV10 gave after the learned potential's quench.", "known_error": "It was about 4% under the measured density in 32 chalcogenide glasses and films.", "g_per_cm3": 5.68}, "thermal_conductivity": {"method": "Calculated by the harmonic theory of Allen and Feldman, in r²SCAN+rVV10 without spin, by our plane-wave PAW DFT code. That relaxed the cell's atoms again at its volume, to 0.003 eV/Å, and found its force constants by perturbation theory, at 300 eV and Γ. They were interpolated to 4×4×4 wavevectors. The long-ranged forces of the Born charges are left out in this cell, where the filled and empty levels at that k-point, which may be a defect's, lie within 0.5 eV, and the levels there are smeared by 0.05 eV. A mode's diffusivity sums its couplings to the others by the heat flux, and we gave that sum's delta function a Gaussian's standard deviation of 0.27 meV, which is four spacings of the lower half of the modes. The modes have Bose–Einstein statistics, and the structure is frozen at every temperature. Anharmonicity, the long free paths of sound waves, any electrons' heat and a film's interfaces are left out.", "known_error": "It usually reads low, and it failed its check on changes. For about 35 chalcogenide glasses and films at room temperature, it gave a median of about 0.75 of the measured value, and 0.6 to 1.15 for eight in ten. Most bulk selenides read about 0.7, as did Ge₂Sb₂Te₅, the best-measured film, while one laboratory's films and two Te-rich glasses mostly read high. It followed the changes among bulk Ge–Ga–Se glasses, but among like tellurides it did worse than assuming none. Other temperatures are unchecked, and many such glasses soften or crystallise below 600 K.", "cautions": ["Some of these results are doubtful; see the notes after them."], "at_300_k_w_per_m_k": 0.16, "along_x_y_and_z_at_300_k_w_per_m_k": [0.165, 0.151, 0.164], "by_temperature_w_per_m_k": {"100 K": 0.152, "150 K": 0.157, "200 K": 0.159, "250 K": 0.16, "300 K": 0.16, "400 K": 0.161, "500 K": 0.161, "600 K": 0.161}, "notes_on_the_results": {"cautions": ["In this cell, some interpolated modes away from Γ are imaginary, and are left out."]}}, "run_times": ["r²SCAN+rVV10 relaxation, perturbation theory and Allen–Feldman sums in our DFT code (100 atoms): 2,964 s on 16 vCPUs (AMD EPYC)."]}